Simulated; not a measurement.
{"material": "Ti on ZnSe(001)", "family": "semiconductors under one contact", "design": {"semiconductor": "ZnSe", "face": "(001)", "contact": "Ti"}, "name": "Ti on ZnSe(001)", "semiconductor": "ZnSe", "semiconductor_face": "(001)", "contact": "Ti", "contact_structure": "hcp", "contact_space_group": "P6_3/mmc", "spin": "none, so any magnetic order is left out", "terminating_element": null, "segregated_element": null, "method": "Periodic cells of alternating semiconductor and contact, each with two interfaces and its own orientation of the contact, which takes the strain. The learned potential PET-MAD chose each cell's endings and arrangement. Our DFT code then relaxed all but the semiconductor's middle in r²SCAN (PAW, 480 eV). A barrier joins r²SCAN's Fermi level to the bulk's HSE06 band edges through the electrostatic potential in that middle, with spin–orbit coupling in the valence edge. It and the interface energy are means of the cell's two interfaces. The interface energy is against the bulk semiconductor and the strained contact, whose strain energy is the learned potential's, at the chemical potentials given, which are in the middle of any range that is left free, and against the pure element for any added atoms. That with no reservoir has each cell at the potentials that favour it least, of those that the two crystals allow. A relaxation has settled once its forces are under 0.12 eV/Å and the next step promises under 0.03 eV, or once they are under 0.35 eV/Å and two steps have gained under 0.03 eV.", "check_against_measurements": {"summary": "The calculated electron barriers were compared with 84 published values, for cleanly laid metals and a few silicides on 16 semiconductors, and their difference between two semiconductors under one contact was 0.42 eV off (root mean square), or 0.38 eV without two partly finished cases. Diamond, SiC, GaN and ZnO were then set aside, as their barriers had been 0.6 to 1.2 eV off in separate checks of changing the contact, and on the other eleven it was 0.30 eV off, against 0.58 eV for predicting none, with barriers that were 0.16 eV too low on average, and nearly 0.4 eV on ZnS, ZnTe and CdTe. The difference between two contacts on one III–V crystal was worse than predicting none, and so was that between two nitrides or other such compounds on Si or Ge. On Ge, counting a later comparison, six of the seven contacts that were calculated under 0.35 eV measure 0.49 to 0.60. The ordered alloys, InAs, GaSb, AlSb, AlP, BP, BAs, BeTe, CdSe, the polar faces of CdS, compound contacts on any of these but Si and Ge, hole barriers, interface energies and the effect of changing the face are unchecked.", "properties": {"electron barrier": {"bar": "missed, with an error in a change of 0.42 eV, against a bar of 0.40 and 1.50 for predicting no change, once two partly finished cases are counted", "least_change_taken_as_resolved": "0.45 eV"}}, "failed": {"a barrier's change between two contacts on one III–V crystal": "an error in a change of 0.22 eV, against a bar of 0.40 and 0.17 for predicting no change", "a barrier's change between two nitrides or other such compounds on Si or Ge": "an error in a change of 0.36 eV, against a bar of 0.40 and 0.26 for predicting no change"}}, "notes": ["every interface is clean and at 0 K; the search lets the outer 3 to 4 Å of each crystal mix, which for a reactive metal can take up most or all of the contact, as that may be only 11 Å thick", "the search is short and can miss the lowest arrangement, and the barriers have no image lowering or band bending", "the k-mesh is shifted to leave out the zone's centre, so states at a band's very edge aren't sampled; a negative barrier means that the Fermi level lies in the band, and its size is rough", "VASP supplied the band edges' small steps from the k-mesh to the true extrema, and the spin–orbit shift"], "caution": "Some of these results are doubtful; see the notes after them.", "electron_barrier_eV": 1.05, "hole_barrier_eV": 1.24, "hse06_band_gap_eV": 2.29, "interface_energy_J_per_m2": -0.44, "interface_energy_with_no_reservoir_J_per_m2": 0.34, "values_are": "means over the cells", "cells_without_a_result": 0, "barrier_standard_error_eV": 0.15, "barrier_standard_error_is": "from these cells' scatter", "chemical_potentials_against_the_elements_eV": {"Zn": -0.85, "Se": -0.85, "Ti": 0.0}, "cells": [{"contact_face": "(10-11)", "contact_strains_percent": [4.6, -1.1], "area_angstrom2": 48.2, "formula": "Se31Ti35Zn24", "electron_barrier_eV": 1.44, "hole_barrier_eV": 0.85, "interface_energy_J_per_m2": -0.64, "k_mesh": [6, 4, 1], "largest_force_eV_per_angstrom": 0.061, "relaxation_settled": true, "thickest_mixed_layer_angstrom": 2.7, "contact_atoms": 35, "contact_atoms_over_3.6_angstrom_from_the_semiconductors": 12, "structure_from_the_learned_potential": {"lattice_angstrom": [[4.007, 4.007, 0.0], [-8.015, 4.007, 0.0], [0.416, -2.084, 39.172]], "species": ["Ti", "Ti", "Ti", "Ti", "Ti", "Ti", "Se", "Ti", "Se", "Ti", "Ti", "Ti", "Ti", "Ti", "Se", "Se", "Se", "Zn", "Zn", "Zn", "Se", "Se", "Se", "Zn", "Zn", "Zn", "Se", "Se", "Se", "Zn", "Zn", "Zn", "Se", "Se", "Se", "Zn", "Zn", "Zn", "Se", "Se", "Se", "Zn", "Zn", "Zn", "Se", "Se", "Se", "Zn", "Zn", "Zn", "Se", "Se", "Se", "Zn", "Zn", "Zn", "Se", "Se", "Se", "Zn", "Zn", "Se", "Se", "Ti", "Ti", "Se", "Se", "Ti", "Zn", "Se", "Ti", "Ti", "Ti", "Ti", "Ti", "Ti", "Ti", "Ti", "Ti", "Ti", "Ti", "Ti", "Ti", "Ti", "Ti", "Ti", "Ti", "Ti", "Ti", "Ti"], "cartesian_positions_angstrom": [[-1.657, 1.935, -16.369], [-6.941, 4.709, -16.184], [-4.35, 3.094, -15.836], [-1.902, 4.629, -15.878], [0.939, 3.408, -15.877], [-4.388, 5.984, -15.752], [3.11, 4.318, -14.523], [-0.922, 2.927, -13.74], [-1.36, 5.581, -13.617], [-6.763, 3.541, -13.578], [0.963, 5.091, -13.643], [-3.643, 4.443, -13.271], [2.175, 2.252, -13.296], [-0.551, 0.984, -11.793], [0.639, 3.39, -11.75], [-2.646, 2.663, -11.745], [-3.928, 6.457, -11.525], [-5.795, 4.274, -11.174], [0.881, 1.94, -9.441], [-1.618, 2.091, -9.402], [-5.93, 3.94, -8.669], [-1.966, 4.244, -8.523], [1.896, 3.945, -8.395], [-3.993, 7.912, -7.138], [-3.93, 4.018, -7.168], [-0.13, 4.05, -6.972], [-4.003, 5.983, -5.67], [0.004, 1.945, -5.69], [-0.006, 6.076, -5.641], [-2.004, 2.004, -4.25], [-2.004, 6.011, -4.25], [2.004, 2.004, -4.25], [-2.004, 4.007, -2.834], [-6.011, 4.007, -2.834], [2.004, 4.007, -2.834], [0.0, 0.0, -1.417], [0.0, 4.007, -1.417], [-4.007, 4.007, -1.417], [0.0, 2.004, 0.0], [0.0, 6.011, 0.0], [-4.007, 6.011, 0.0], [-2.004, 6.011, 1.417], [2.004, 2.004, 1.417], [-2.004, 2.004, 1.417], [-6.011, 4.007, 2.834], [2.004, 4.007, 2.834], [-2.004, 4.007, 2.834], [0.0, 4.007, 4.25], [-4.007, 4.007, 4.25], [-8.014, 4.007, 4.25], [0.007, 6.007, 5.665], [-4.047, 6.013, 5.667], [0.033, 2.004, 5.661], [-1.961, 1.873, 7.044], [-2.027, 6.118, 7.037], [1.991, 2.003, 7.184], [-2.024, 3.983, 8.412], [-6.179, 3.988, 8.539], [2.147, 4.029, 8.616], [0.035, 4.442, 9.458], [-4.101, 4.053, 9.616], [-4.025, 6.036, 11.021], [-0.019, 5.984, 11.514], [-2.246, 6.203, 12.668], [-4.271, 4.265, 12.712], [-6.801, 4.707, 12.741], [-1.954, 3.822, 13.869], [-3.915, 2.037, 14.408], [-4.287, 6.497, 14.464], [1.39, 3.852, 14.515], [-0.416, 1.338, 14.633], [-5.874, 3.906, 15.013], [-3.281, 4.75, 16.0], [-0.698, 3.639, 16.29], [1.962, 2.251, 16.47], [-2.291, 1.215, 16.828], [-3.666, 7.862, 16.931], [-4.805, 2.449, 16.947], [-0.022, 1.971, 18.569], [-2.603, 3.371, 18.576], [-5.319, 4.599, 18.512], [2.444, 3.444, 19.059], [-0.134, 4.798, 18.953], [-2.907, 6.113, 18.94], [-2.102, 1.576, 20.803], [-4.57, 2.894, 20.849], [-7.296, 4.201, 20.738], [0.448, 3.05, 21.194], [-2.056, 4.454, 21.198], [-4.782, 5.676, 21.097]]}, "structure_relaxed_in_r2scan": {"lattice_angstrom": [[4.007, 4.007, 0.0], [-8.015, 4.007, 0.0], [0.406, -2.095, 39.165]], "species": ["Ti", "Ti", "Ti", "Ti", "Ti", "Ti", "Se", "Ti", "Se", "Ti", "Ti", "Ti", "Ti", "Ti", "Se", "Se", "Se", "Zn", "Zn", "Zn", "Se", "Se", "Se", "Zn", "Zn", "Zn", "Se", "Se", "Se", "Zn", "Zn", "Zn", "Se", "Se", "Se", "Zn", "Zn", "Zn", "Se", "Se", "Se", "Zn", "Zn", "Zn", "Se", "Se", "Se", "Zn", "Zn", "Zn", "Se", "Se", "Se", "Zn", "Zn", "Zn", "Se", "Se", "Se", "Zn", "Zn", "Se", "Se", "Ti", "Ti", "Se", "Se", "Ti", "Zn", "Se", "Ti", "Ti", "Ti", "Ti", "Ti", "Ti", "Ti", "Ti", "Ti", "Ti", "Ti", "Ti", "Ti", "Ti", "Ti", "Ti", "Ti", "Ti", "Ti", "Ti"], "cartesian_positions_angstrom": [[-1.656, 1.932, -16.373], [-6.927, 4.756, -16.103], [-4.327, 3.099, -15.876], [-1.865, 4.648, -15.858], [0.913, 3.399, -15.885], [-4.335, 5.971, -15.748], [3.091, 4.292, -14.538], [-0.914, 2.914, -13.763], [-1.34, 5.639, -13.626], [-6.817, 3.544, -13.534], [0.956, 5.062, -13.66], [-3.657, 4.515, -13.298], [2.133, 2.21, -13.281], [-0.544, 0.983, -11.792], [0.599, 3.406, -11.731], [-2.676, 2.683, -11.763], [-3.973, 6.46, -11.48], [-5.763, 4.261, -11.137], [0.881, 1.93, -9.426], [-1.598, 2.085, -9.4], [-5.917, 3.92, -8.668], [-1.97, 4.238, -8.519], [1.894, 3.937, -8.394], [-4.0, 7.91, -7.141], [-3.925, 4.024, -7.161], [-0.134, 4.053, -6.965], [-4.001, 5.987, -5.668], [0.003, 1.943, -5.693], [-0.006, 6.079, -5.639], [-2.004, 2.004, -4.25], [-2.004, 6.011, -4.25], [2.004, 2.004, -4.25], [-2.004, 4.007, -2.834], [-6.011, 4.007, -2.834], [2.004, 4.007, -2.834], [0.0, 0.0, -1.417], [0.0, 4.007, -1.417], [-4.007, 4.007, -1.417], [0.0, 2.004, 0.0], [0.0, 6.011, 0.0], [-4.007, 6.011, 0.0], [-2.004, 6.011, 1.417], [2.004, 2.004, 1.417], [-2.004, 2.004, 1.417], [-6.011, 4.007, 2.834], [2.004, 4.007, 2.834], [-2.004, 4.007, 2.834], [0.0, 4.007, 4.25], [-4.007, 4.007, 4.25], [-8.014, 4.007, 4.25], [0.004, 6.008, 5.664], [-4.049, 6.016, 5.664], [0.042, 2.005, 5.664], [-1.962, 1.859, 7.024], [-2.034, 6.139, 7.026], [2.001, 2.007, 7.191], [-2.035, 3.981, 8.392], [-6.176, 3.99, 8.548], [2.178, 4.038, 8.616], [0.038, 4.415, 9.388], [-4.092, 4.013, 9.632], [-4.071, 6.026, 11.028], [0.019, 5.988, 11.503], [-2.23, 6.153, 12.628], [-4.284, 4.256, 12.709], [-6.807, 4.655, 12.735], [-1.931, 3.796, 13.878], [-4.04, 1.971, 14.396], [-4.281, 6.497, 14.442], [1.381, 3.829, 14.538], [-0.46, 1.332, 14.672], [-5.914, 3.852, 15.006], [-3.257, 4.752, 15.942], [-0.714, 3.609, 16.343], [2.003, 2.279, 16.485], [-2.333, 1.207, 16.849], [-3.68, 7.961, 16.956], [-4.772, 2.453, 16.97], [-0.078, 2.009, 18.591], [-2.599, 3.375, 18.64], [-5.361, 4.604, 18.539], [2.467, 3.479, 19.084], [-0.137, 4.82, 18.989], [-2.895, 6.13, 18.892], [-2.092, 1.593, 20.836], [-4.58, 2.95, 20.832], [-7.249, 4.221, 20.702], [0.459, 3.047, 21.17], [-2.053, 4.464, 21.217], [-4.7, 5.718, 21.091]]}}, {"contact_face": "(10-10)", "contact_strains_percent": [1.8, -3.4], "area_angstrom2": 80.3, "formula": "Se47Ti61Zn39", "electron_barrier_eV": 0.78, "hole_barrier_eV": 1.51, "interface_energy_J_per_m2": -0.52, "k_mesh": [4, 4, 1], "largest_force_eV_per_angstrom": 0.081, "relaxation_settled": true, "thickest_mixed_layer_angstrom": 1.5, "contact_atoms": 61, "contact_atoms_over_3.6_angstrom_from_the_semiconductors": 33, "structure_from_the_learned_potential": {"lattice_angstrom": [[4.007, 8.015, 0.0], [-8.015, 4.007, 0.0], [4.288, 3.086, 37.578]], "species": ["Ti", "Ti", "Ti", "Ti", "Ti", "Ti", "Ti", "Ti", "Ti", "Ti", "Ti", "Ti", "Se", "Ti", "Ti", "Se", "Ti", "Ti", "Ti", "Zn", "Ti", "Se", "Se", "Se", "Se", "Se", "Zn", "Zn", "Zn", "Zn", "Se", "Se", "Se", "Se", "Se", "Zn", "Zn", "Zn", "Zn", "Zn", "Se", "Se", "Se", "Se", "Se", "Zn", "Zn", "Zn", "Zn", "Zn", "Se", "Se", "Se", "Se", "Se", "Zn", "Zn", "Zn", "Zn", "Zn", "Se", "Se", "Se", "Se", "Se", "Zn", "Zn", "Zn", "Zn", "Zn", "Se", "Se", "Se", "Se", "Se", "Zn", "Zn", "Zn", "Zn", "Zn", "Se", "Se", "Se", "Se", "Se", "Zn", "Zn", "Zn", "Zn", "Zn", "Se", "Se", "Se", "Se", "Se", "Zn", "Zn", "Zn", "Zn", "Ti", "Se", "Se", "Ti", "Se", "Se", "Ti", "Se", "Ti", "Ti", "Ti", "Ti", "Ti", "Ti", "Ti", "Ti", "Ti", "Ti", "Ti", "Ti", "Ti", "Ti", "Ti", "Ti", "Ti", "Ti", "Ti", "Ti", "Ti", "Ti", "Ti", "Ti", "Ti", "Ti", "Ti", "Ti", "Ti", "Ti", "Ti", "Ti", "Ti", "Ti", "Ti", "Ti", "Ti", "Ti", "Ti", "Ti"], "cartesian_positions_angstrom": [[-0.86, 9.614, -15.738], [-3.564, 4.328, -15.863], [1.884, 5.156, -15.848], [-2.142, 6.853, -15.79], [0.637, 2.157, -15.893], [3.121, 7.64, -15.287], [-6.008, 3.855, -14.581], [-1.091, 4.372, -14.795], [-2.256, 1.823, -15.044], [0.373, 7.246, -14.664], [-3.406, 9.208, -14.689], [-4.781, 6.549, -14.567], [1.154, 3.771, -13.849], [-3.497, 3.443, -13.266], [-1.083, 8.904, -13.007], [-3.834, 11.299, -12.941], [-2.426, 6.218, -13.105], [2.298, 5.693, -12.869], [-8.065, 5.72, -13.366], [-1.284, 4.036, -11.916], [1.85, 8.368, -12.278], [-3.511, 8.301, -12.239], [-0.06, 6.625, -12.167], [-4.938, 5.249, -12.346], [-3.87, 2.079, -11.12], [-0.294, 2.022, -10.89], [2.258, 6.199, -10.188], [-5.953, 5.959, -10.028], [-1.645, 9.95, -9.401], [-2.109, 1.998, -9.205], [2.07, 4.039, -8.728], [-2.002, 7.818, -8.594], [-2.035, 4.226, -8.532], [-5.998, 4.075, -8.473], [1.949, 7.841, -8.316], [0.007, 4.025, -7.215], [-3.976, 8.023, -7.185], [-0.167, 7.954, -7.001], [-3.923, 4.069, -7.025], [4.013, 8.011, -6.988], [-0.006, 10.023, -5.677], [-4.022, 6.074, -5.666], [-4.0, 9.98, -5.678], [0.009, 2.053, -5.701], [0.003, 5.944, -5.655], [2.004, 6.011, -4.25], [-2.004, 2.004, -4.25], [-2.004, 6.011, -4.25], [-2.004, 10.018, -4.25], [-6.011, 6.011, -4.25], [2.004, 8.014, -2.834], [-2.004, 4.007, -2.834], [-2.004, 8.014, -2.834], [-6.011, 4.007, -2.834], [-6.011, 8.014, -2.834], [-4.007, 8.014, -1.417], [0.0, 0.0, -1.417], [0.0, 4.007, -1.417], [0.0, 8.014, -1.417], [-4.007, 4.007, -1.417], [-4.007, 10.018, 0.0], [0.0, 2.004, 0.0], [0.0, 6.011, 0.0], [0.0, 10.018, 0.0], [-4.007, 6.011, 0.0], [-2.004, 6.011, 1.417], [-2.004, 10.018, 1.417], [-6.011, 6.011, 1.417], [2.004, 6.011, 1.417], [-2.004, 2.004, 1.417], [-2.004, 8.014, 2.834], [-6.011, 4.007, 2.834], [-6.011, 8.014, 2.834], [2.004, 8.014, 2.834], [-2.004, 4.007, 2.834], [0.0, 4.007, 4.25], [0.0, 8.014, 4.25], [-4.007, 4.007, 4.25], [-4.007, 8.014, 4.25], [0.0, 0.0, 4.25], [-0.055, 6.002, 5.656], [-0.071, 10.024, 5.681], [-3.964, 6.002, 5.713], [-4.01, 10.02, 5.676], [0.068, 2.014, 5.659], [-1.988, 2.023, 6.921], [1.941, 5.907, 7.004], [-5.953, 6.135, 7.124], [-2.066, 9.928, 7.181], [-1.969, 6.178, 7.18], [1.942, 8.025, 8.314], [-6.188, 4.054, 8.591], [-2.054, 3.926, 8.491], [-5.766, 8.089, 8.553], [-2.041, 8.039, 8.716], [0.053, 8.873, 9.639], [0.274, 3.413, 9.608], [3.682, 7.513, 9.883], [-4.278, 3.446, 9.94], [-1.939, 2.738, 10.843], [-4.867, 6.361, 11.642], [-2.876, 9.478, 11.825], [-6.454, 4.13, 11.712], [-0.926, 4.832, 11.858], [0.687, 7.564, 11.84], [-0.338, 10.1, 12.236], [-0.672, 1.263, 12.341], [-1.703, 7.328, 12.5], [-3.339, 4.611, 12.454], [0.976, 3.17, 12.442], [3.06, 6.737, 12.527], [-4.19, 7.963, 13.77], [0.264, 5.824, 13.947], [-1.391, 3.234, 13.993], [1.309, 8.58, 14.08], [-2.524, 10.456, 14.192], [-5.305, 5.241, 14.104], [0.138, 0.849, 14.672], [-2.606, 5.725, 14.962], [-3.892, 2.985, 15.001], [-1.301, 8.09, 15.087], [2.798, 6.295, 15.129], [1.324, 3.478, 15.118], [-0.659, 4.606, 16.56], [-4.582, 6.579, 16.632], [-1.819, 1.793, 16.527], [-6.031, 3.96, 16.619], [0.66, 7.188, 16.724], [-3.278, 9.088, 16.701], [-3.269, 4.167, 17.489], [0.728, 2.288, 17.668], [-0.577, 9.665, 17.462], [3.408, 7.45, 17.567], [-1.999, 6.778, 17.756], [2.026, 4.84, 17.559], [-1.339, 3.35, 19.285], [-5.187, 5.174, 19.183], [1.42, 8.669, 19.095], [-2.53, 10.603, 19.262], [0.104, 5.772, 19.274], [-3.986, 7.986, 19.313], [-3.951, 2.845, 20.378], [0.042, 0.87, 20.047], [-1.217, 8.212, 20.031], [2.744, 6.33, 20.134], [-2.683, 5.748, 20.449], [1.398, 3.313, 20.297]]}, "structure_relaxed_in_r2scan": {"lattice_angstrom": [[4.007, 8.015, 0.0], [-8.015, 4.007, 0.0], [4.206, 3.066, 37.539]], "species": ["Ti", "Ti", "Ti", "Ti", "Ti", "Ti", "Ti", "Ti", "Ti", "Ti", "Ti", "Ti", "Se", "Ti", "Ti", "Se", "Ti", "Ti", "Ti", "Zn", "Ti", "Se", "Se", "Se", "Se", "Se", "Zn", "Zn", "Zn", "Zn", "Se", "Se", "Se", "Se", "Se", "Zn", "Zn", "Zn", "Zn", "Zn", "Se", "Se", "Se", "Se", "Se", "Zn", "Zn", "Zn", "Zn", "Zn", "Se", "Se", "Se", "Se", "Se", "Zn", "Zn", "Zn", "Zn", "Zn", "Se", "Se", "Se", "Se", "Se", "Zn", "Zn", "Zn", "Zn", "Zn", "Se", "Se", "Se", "Se", "Se", "Zn", "Zn", "Zn", "Zn", "Zn", "Se", "Se", "Se", "Se", "Se", "Zn", "Zn", "Zn", "Zn", "Zn", "Se", "Se", "Se", "Se", "Se", "Zn", "Zn", "Zn", "Zn", "Ti", "Se", "Se", "Ti", "Se", "Se", "Ti", "Se", "Ti", "Ti", "Ti", "Ti", "Ti", "Ti", "Ti", "Ti", "Ti", "Ti", "Ti", "Ti", "Ti", "Ti", "Ti", "Ti", "Ti", "Ti", "Ti", "Ti", "Ti", "Ti", "Ti", "Ti", "Ti", "Ti", "Ti", "Ti", "Ti", "Ti", "Ti", "Ti", "Ti", "Ti", "Ti", "Ti", "Ti", "Ti", "Ti", "Ti"], "cartesian_positions_angstrom": [[-0.767, 9.669, -15.731], [-3.485, 4.369, -15.812], [1.926, 5.16, -15.846], [-2.001, 6.862, -15.786], [0.736, 2.212, -15.898], [3.157, 7.645, -15.322], [-6.002, 3.896, -14.685], [-1.035, 4.4, -14.811], [-2.126, 1.909, -15.022], [0.493, 7.293, -14.704], [-3.358, 9.262, -14.787], [-4.726, 6.621, -14.545], [1.188, 3.836, -13.859], [-3.548, 3.444, -13.28], [-1.097, 8.865, -13.093], [-3.79, 11.291, -12.988], [-2.386, 6.124, -13.137], [2.362, 5.702, -12.818], [-7.898, 5.741, -13.326], [-1.324, 3.864, -12.017], [1.89, 8.422, -12.391], [-3.54, 8.215, -12.396], [-0.029, 6.603, -12.241], [-5.023, 5.24, -12.352], [-3.894, 2.046, -11.145], [-0.322, 1.944, -10.858], [2.238, 6.26, -10.184], [-5.983, 5.956, -10.021], [-1.633, 9.948, -9.401], [-2.161, 2.001, -9.219], [2.046, 4.058, -8.74], [-2.013, 7.808, -8.604], [-2.049, 4.225, -8.514], [-5.996, 4.064, -8.45], [1.928, 7.848, -8.289], [0.0, 4.015, -7.222], [-3.992, 8.025, -7.207], [-0.188, 7.943, -7.0], [-3.917, 4.062, -7.003], [4.001, 8.006, -6.981], [-0.011, 10.013, -5.665], [-4.023, 6.08, -5.657], [-4.001, 9.97, -5.671], [0.011, 2.048, -5.691], [-0.002, 5.937, -5.644], [2.004, 6.011, -4.25], [-2.004, 2.004, -4.25], [-2.004, 6.011, -4.25], [-2.004, 10.018, -4.25], [-6.011, 6.011, -4.25], [2.004, 8.014, -2.834], [-2.004, 4.007, -2.834], [-2.004, 8.014, -2.834], [-6.011, 4.007, -2.834], [-6.011, 8.014, -2.834], [-4.007, 8.014, -1.417], [0.0, 0.0, -1.417], [0.0, 4.007, -1.417], [0.0, 8.014, -1.417], [-4.007, 4.007, -1.417], [-4.007, 10.018, 0.0], [0.0, 2.004, 0.0], [0.0, 6.011, 0.0], [0.0, 10.018, 0.0], [-4.007, 6.011, 0.0], [-2.004, 6.011, 1.417], [-2.004, 10.018, 1.417], [-6.011, 6.011, 1.417], [2.004, 6.011, 1.417], [-2.004, 2.004, 1.417], [-2.004, 8.014, 2.834], [-6.011, 4.007, 2.834], [-6.011, 8.014, 2.834], [2.004, 8.014, 2.834], [-2.004, 4.007, 2.834], [0.0, 4.007, 4.25], [0.0, 8.014, 4.25], [-4.007, 4.007, 4.25], [-4.007, 8.014, 4.25], [0.0, 0.0, 4.25], [-0.035, 6.006, 5.657], [-0.053, 10.023, 5.666], [-3.947, 6.007, 5.699], [-4.014, 10.025, 5.666], [0.082, 2.017, 5.652], [-1.973, 2.052, 6.929], [1.948, 5.932, 7.035], [-5.93, 6.145, 7.122], [-2.057, 9.933, 7.154], [-1.95, 6.172, 7.18], [1.957, 8.073, 8.365], [-6.124, 4.052, 8.545], [-2.056, 3.947, 8.488], [-5.751, 8.102, 8.556], [-2.044, 8.044, 8.677], [0.003, 8.908, 9.642], [0.298, 3.356, 9.579], [3.784, 7.591, 9.833], [-4.263, 3.47, 9.982], [-1.892, 2.658, 10.807], [-4.879, 6.321, 11.626], [-2.833, 9.453, 11.829], [-6.427, 4.117, 11.772], [-0.86, 4.793, 11.787], [0.671, 7.591, 11.811], [-0.282, 10.165, 12.306], [-0.655, 1.196, 12.346], [-1.71, 7.279, 12.544], [-3.256, 4.686, 12.44], [0.979, 3.127, 12.424], [3.065, 6.683, 12.46], [-4.146, 7.865, 13.78], [0.162, 5.82, 13.961], [-1.403, 3.181, 13.969], [1.328, 8.534, 14.066], [-2.592, 10.439, 14.19], [-5.282, 5.171, 14.098], [0.153, 0.823, 14.688], [-2.642, 5.707, 14.981], [-3.935, 2.891, 15.006], [-1.312, 8.097, 15.083], [2.729, 6.211, 15.073], [1.306, 3.418, 15.098], [-0.632, 4.631, 16.578], [-4.596, 6.556, 16.718], [-1.815, 1.79, 16.518], [-6.002, 3.996, 16.643], [0.667, 7.236, 16.754], [-3.28, 9.086, 16.672], [-3.249, 4.109, 17.472], [0.695, 2.303, 17.661], [-0.58, 9.679, 17.467], [3.417, 7.441, 17.494], [-1.997, 6.787, 17.731], [2.036, 4.872, 17.522], [-1.35, 3.395, 19.339], [-5.187, 5.167, 19.138], [1.452, 8.703, 19.06], [-2.558, 10.578, 19.209], [0.087, 5.794, 19.256], [-4.006, 8.011, 19.293], [-3.984, 2.804, 20.332], [0.055, 0.89, 19.964], [-1.201, 8.197, 19.968], [2.718, 6.357, 20.1], [-2.703, 5.75, 20.332], [1.378, 3.371, 20.205]]}}, {"contact_face": "(10-10)", "contact_strains_percent": [1.8, -3.5], "area_angstrom2": 80.3, "formula": "Se46Ti55Zn37", "electron_barrier_eV": 1.12, "hole_barrier_eV": 1.17, "interface_energy_J_per_m2": -0.36, "rough_electron_barriers_at_the_semiconductors_upper_and_lower_faces_from_the_field_in_its_middle_eV": [1.38, 0.85], "k_mesh": [6, 2, 1], "largest_force_eV_per_angstrom": 0.172, "relaxation_settled": true, "thickest_mixed_layer_angstrom": 2.6, "contact_atoms": 55, "contact_atoms_over_3.6_angstrom_from_the_semiconductors": 29, "structure_from_the_learned_potential": {"lattice_angstrom": [[4.007, 4.007, 0.0], [-12.022, 8.015, 0.0], [-4.402, 1.051, 35.529]], "species": ["Ti", "Ti", "Ti", "Ti", "Ti", "Ti", "Ti", "Ti", "Ti", "Ti", "Ti", "Ti", "Se", "Zn", "Ti", "Ti", "Ti", "Se", "Se", "Se", "Se", "Se", "Zn", "Ti", "Zn", "Zn", "Se", "Se", "Se", "Se", "Se", "Zn", "Zn", "Zn", "Zn", "Zn", "Se", "Se", "Se", "Se", "Se", "Zn", "Zn", "Zn", "Zn", "Zn", "Se", "Se", "Se", "Se", "Se", "Zn", "Zn", "Zn", "Zn", "Zn", "Se", "Se", "Se", "Se", "Se", "Zn", "Zn", "Zn", "Zn", "Zn", "Se", "Se", "Se", "Se", "Se", "Zn", "Zn", "Zn", "Zn", "Zn", "Se", "Se", "Se", "Se", "Se", "Zn", "Zn", "Zn", "Zn", "Zn", "Se", "Se", "Se", "Se", "Se", "Zn", "Zn", "Zn", "Se", "Se", "Se", "Ti", "Ti", "Se", "Ti", "Se", "Ti", "Ti", "Ti", "Ti", "Ti", "Ti", "Ti", "Ti", "Ti", "Ti", "Ti", "Ti", "Ti", "Ti", "Ti", "Ti", "Ti", "Ti", "Ti", "Ti", "Ti", "Ti", "Ti", "Ti", "Ti", "Ti", "Ti", "Ti", "Ti", "Ti", "Ti", "Ti", "Ti", "Ti", "Ti", "Ti"], "cartesian_positions_angstrom": [[-1.092, 5.704, -15.171], [-3.098, 3.776, -15.129], [0.252, 0.481, -14.922], [-6.372, 7.18, -14.827], [2.337, 2.559, -14.752], [-4.36, 9.118, -14.795], [-3.512, 6.65, -13.552], [-7.206, 10.248, -13.389], [-1.701, 1.914, -13.264], [0.356, 3.882, -13.236], [-8.483, 7.33, -13.063], [-6.433, 5.312, -12.845], [-2.087, 4.578, -12.959], [-4.716, 3.198, -12.952], [-10.414, 9.083, -12.539], [-5.549, 8.348, -12.293], [2.901, 3.722, -11.546], [0.61, 5.605, -11.343], [-4.578, 6.181, -11.232], [-8.202, 9.314, -11.199], [-0.08, 2.151, -11.191], [-8.044, 5.892, -10.921], [-2.227, 7.278, -10.874], [-10.297, 6.847, -10.569], [-1.982, 2.045, -9.327], [-6.12, 6.126, -9.197], [2.12, 3.804, -8.645], [-1.991, 4.238, -8.595], [-10.054, 8.089, -8.456], [-2.007, 7.895, -8.468], [-6.07, 8.316, -8.42], [0.006, 3.967, -7.199], [-3.868, 3.965, -7.085], [-8.036, 11.996, -7.073], [-8.056, 8.046, -7.041], [-4.072, 8.01, -7.052], [-0.004, 2.009, -5.7], [-8.004, 6.019, -5.663], [-8.027, 10.031, -5.628], [0.024, 5.963, -5.704], [-4.021, 5.989, -5.68], [-6.011, 10.018, -4.25], [-2.004, 6.011, -4.25], [-6.011, 6.011, -4.25], [2.004, 2.004, -4.25], [-2.004, 2.004, -4.25], [-10.018, 8.014, -2.834], [-2.004, 8.014, -2.834], [-6.011, 8.014, -2.834], [2.004, 4.007, -2.834], [-2.004, 4.007, -2.834], [-4.007, 8.014, -1.417], [0.0, 4.007, -1.417], [-4.007, 4.007, -1.417], [-8.014, 8.014, -1.417], [0.0, 0.0, -1.417], [-8.014, 6.011, 0.0], [0.0, 6.011, 0.0], [-4.007, 6.011, 0.0], [-8.014, 10.018, 0.0], [0.0, 2.004, 0.0], [-2.004, 6.011, 1.417], [2.004, 2.004, 1.417], [-2.004, 2.004, 1.417], [-6.011, 6.011, 1.417], [-6.011, 10.018, 1.417], [-2.004, 8.014, 2.834], [2.004, 4.007, 2.834], [-2.004, 4.007, 2.834], [-6.011, 8.014, 2.834], [-10.018, 8.014, 2.834], [0.0, 4.007, 4.25], [-8.014, 8.014, 4.25], [0.0, 0.0, 4.25], [-4.007, 4.007, 4.25], [-4.007, 8.014, 4.25], [0.028, 5.986, 5.672], [-8.004, 10.058, 5.658], [-0.013, 1.998, 5.694], [-4.096, 6.0, 5.662], [-8.049, 6.008, 5.663], [-2.049, 5.806, 6.952], [-6.095, 6.034, 7.11], [-6.045, 10.096, 7.123], [1.991, 2.094, 7.101], [-1.986, 1.924, 7.182], [-9.548, 8.126, 8.322], [-2.145, 7.868, 8.337], [-1.885, 3.957, 8.509], [-6.047, 8.077, 8.558], [1.985, 3.96, 8.727], [-4.022, 3.527, 9.242], [-4.071, 7.707, 9.894], [-9.652, 9.076, 10.48], [-7.47, 10.728, 10.76], [-0.094, 5.691, 10.847], [-7.135, 5.862, 10.904], [-6.568, 8.349, 11.2], [1.87, 4.021, 11.277], [-0.797, 2.228, 11.967], [-9.171, 6.772, 12.024], [-3.662, 5.273, 12.299], [-11.197, 8.452, 12.637], [-4.031, 8.147, 12.636], [-8.702, 9.888, 12.866], [-3.117, 2.754, 12.917], [-1.117, 4.711, 12.872], [-5.954, 6.236, 13.04], [0.581, 2.827, 14.237], [-1.475, 0.786, 14.214], [-6.144, 9.346, 14.178], [-8.156, 7.539, 14.434], [-2.829, 6.156, 14.593], [-4.872, 4.141, 14.624], [-10.805, 8.117, 15.291], [-2.084, 3.487, 15.485], [-5.433, 6.898, 15.516], [-8.84, 10.223, 15.516], [-0.102, 5.526, 15.354], [-7.445, 4.902, 15.25], [-0.395, 1.788, 16.911], [-3.793, 5.106, 17.11], [-7.162, 8.527, 16.995], [1.533, 3.839, 16.918], [-1.826, 7.123, 17.061], [-9.184, 6.502, 16.893], [-9.814, 9.19, 17.966], [-1.146, 4.488, 18.063], [-4.552, 7.924, 18.023], [-7.806, 11.176, 18.089], [-3.047, 2.449, 18.069], [-6.44, 5.785, 17.888], [0.593, 2.84, 19.455], [-2.866, 6.12, 19.691], [-6.219, 9.459, 19.943], [-1.489, 0.922, 19.76], [-4.796, 4.058, 19.607], [-8.149, 7.418, 19.335]]}, "structure_relaxed_in_r2scan": {"lattice_angstrom": [[4.007, 4.007, 0.0], [-12.022, 8.015, 0.0], [-4.431, 0.979, 35.36]], "species": ["Ti", "Ti", "Ti", "Ti", "Ti", "Ti", "Ti", "Ti", "Ti", "Ti", "Ti", "Ti", "Se", "Zn", "Ti", "Ti", "Ti", "Se", "Se", "Se", "Se", "Se", "Zn", "Ti", "Zn", "Zn", "Se", "Se", "Se", "Se", "Se", "Zn", "Zn", "Zn", "Zn", "Zn", "Se", "Se", "Se", "Se", "Se", "Zn", "Zn", "Zn", "Zn", "Zn", "Se", "Se", "Se", "Se", "Se", "Zn", "Zn", "Zn", "Zn", "Zn", "Se", "Se", "Se", "Se", "Se", "Zn", "Zn", "Zn", "Zn", "Zn", "Se", "Se", "Se", "Se", "Se", "Zn", "Zn", "Zn", "Zn", "Zn", "Se", "Se", "Se", "Se", "Se", "Zn", "Zn", "Zn", "Zn", "Zn", "Se", "Se", "Se", "Se", "Se", "Zn", "Zn", "Zn", "Se", "Se", "Se", "Ti", "Ti", "Se", "Ti", "Se", "Ti", "Ti", "Ti", "Ti", "Ti", "Ti", "Ti", "Ti", "Ti", "Ti", "Ti", "Ti", "Ti", "Ti", "Ti", "Ti", "Ti", "Ti", "Ti", "Ti", "Ti", "Ti", "Ti", "Ti", "Ti", "Ti", "Ti", "Ti", "Ti", "Ti", "Ti", "Ti", "Ti", "Ti", "Ti", "Ti"], "cartesian_positions_angstrom": [[-1.117, 5.733, -15.11], [-3.09, 3.756, -15.086], [0.283, 0.486, -14.896], [-6.382, 7.209, -14.883], [2.339, 2.673, -14.529], [-4.309, 9.16, -14.791], [-3.378, 6.735, -13.494], [-7.152, 10.261, -13.184], [-1.859, 1.814, -13.27], [0.194, 3.797, -13.235], [-8.436, 7.295, -12.999], [-6.303, 5.317, -12.929], [-2.186, 4.521, -12.871], [-4.603, 3.042, -12.832], [-10.441, 9.024, -12.479], [-5.321, 8.329, -12.397], [2.71, 3.674, -11.554], [0.555, 5.406, -11.24], [-4.516, 6.148, -11.182], [-8.345, 9.301, -11.13], [-0.175, 2.047, -11.203], [-7.922, 5.88, -10.915], [-2.281, 7.348, -10.896], [-10.267, 6.341, -10.294], [-1.951, 2.003, -9.276], [-6.056, 6.145, -9.229], [2.101, 3.751, -8.589], [-1.996, 4.214, -8.577], [-10.088, 8.046, -8.518], [-1.995, 7.903, -8.477], [-6.082, 8.354, -8.439], [-0.0, 3.963, -7.185], [-3.863, 3.96, -7.071], [-8.036, 11.981, -7.062], [-8.124, 8.059, -7.067], [-4.032, 8.04, -7.058], [0.001, 1.997, -5.687], [-8.005, 6.039, -5.671], [-8.026, 10.015, -5.62], [0.016, 5.964, -5.689], [-4.028, 6.006, -5.691], [-6.011, 10.018, -4.25], [-2.004, 6.011, -4.25], [-6.011, 6.011, -4.25], [2.004, 2.004, -4.25], [-2.004, 2.004, -4.25], [-10.018, 8.014, -2.834], [-2.004, 8.014, -2.834], [-6.011, 8.014, -2.834], [2.004, 4.007, -2.834], [-2.004, 4.007, -2.834], [-4.007, 8.014, -1.417], [0.0, 4.007, -1.417], [-4.007, 4.007, -1.417], [-8.014, 8.014, -1.417], [0.0, 0.0, -1.417], [-8.014, 6.011, 0.0], [0.0, 6.011, 0.0], [-4.007, 6.011, 0.0], [-8.014, 10.018, 0.0], [0.0, 2.004, 0.0], [-2.004, 6.011, 1.417], [2.004, 2.004, 1.417], [-2.004, 2.004, 1.417], [-6.011, 6.011, 1.417], [-6.011, 10.018, 1.417], [-2.004, 8.014, 2.834], [2.004, 4.007, 2.834], [-2.004, 4.007, 2.834], [-6.011, 8.014, 2.834], [-10.018, 8.014, 2.834], [0.0, 4.007, 4.25], [-8.014, 8.014, 4.25], [0.0, 0.0, 4.25], [-4.007, 4.007, 4.25], [-4.007, 8.014, 4.25], [0.028, 5.993, 5.666], [-7.98, 10.059, 5.644], [-0.007, 2.006, 5.682], [-4.087, 6.0, 5.665], [-8.034, 6.008, 5.657], [-2.041, 5.817, 6.961], [-6.089, 6.051, 7.123], [-6.021, 10.088, 7.127], [2.019, 2.111, 7.079], [-1.981, 1.948, 7.179], [-9.576, 8.142, 8.311], [-2.154, 7.882, 8.374], [-1.86, 3.974, 8.517], [-6.065, 8.082, 8.574], [1.988, 3.981, 8.694], [-4.006, 3.552, 9.239], [-4.099, 7.7, 9.928], [-9.502, 9.079, 10.474], [-7.434, 10.789, 10.689], [-0.023, 5.717, 10.865], [-7.183, 5.897, 10.906], [-6.537, 8.36, 11.254], [1.909, 4.017, 11.236], [-0.765, 2.25, 11.979], [-9.214, 6.733, 12.048], [-3.584, 5.23, 12.196], [-11.112, 8.548, 12.544], [-3.927, 8.098, 12.651], [-8.61, 10.002, 12.837], [-3.039, 2.751, 12.972], [-1.062, 4.742, 12.892], [-5.849, 6.209, 12.947], [0.527, 2.76, 14.303], [-1.45, 0.64, 14.19], [-6.15, 9.241, 14.107], [-8.141, 7.45, 14.431], [-2.865, 6.048, 14.572], [-4.911, 4.039, 14.58], [-10.848, 7.988, 15.192], [-2.086, 3.421, 15.484], [-5.496, 6.785, 15.447], [-8.949, 10.147, 15.452], [-0.111, 5.468, 15.399], [-7.504, 4.776, 15.28], [-0.433, 1.759, 16.951], [-3.84, 5.06, 17.058], [-7.171, 8.462, 16.941], [1.496, 3.845, 17.019], [-1.847, 7.058, 17.046], [-9.206, 6.408, 16.87], [-9.832, 9.119, 17.818], [-1.156, 4.437, 17.999], [-4.53, 7.826, 17.867], [-7.832, 11.134, 17.915], [-3.094, 2.469, 17.967], [-6.512, 5.748, 17.771], [0.616, 2.764, 19.472], [-2.897, 6.031, 19.554], [-6.271, 9.366, 19.653], [-1.508, 0.913, 19.697], [-4.835, 4.014, 19.493], [-8.241, 7.35, 19.275]]}}, {"contact_face": "(10-10)", "contact_strains_percent": [3.2, -2.1], "area_angstrom2": 96.3, "formula": "Se57Ti73Zn47", "electron_barrier_eV": 0.88, "hole_barrier_eV": 1.41, "interface_energy_J_per_m2": -0.25, "rough_electron_barriers_at_the_semiconductors_upper_and_lower_faces_from_the_field_in_its_middle_eV": [1.0, 0.76], "k_mesh": [6, 2, 1], "largest_force_eV_per_angstrom": 0.119, "relaxation_settled": true, "thickest_mixed_layer_angstrom": 2.4, "contact_atoms": 73, "contact_atoms_over_3.6_angstrom_from_the_semiconductors": 40, "structure_from_the_learned_potential": {"lattice_angstrom": [[4.007, 4.007, 0.0], [-12.022, 12.022, 0.0], [2.449, -6.232, 37.348]], "species": ["Ti", "Ti", "Ti", "Ti", "Ti", "Ti", "Ti", "Ti", "Ti", "Ti", "Ti", "Ti", "Ti", "Ti", "Se", "Se", "Ti", "Ti", "Ti", "Se", "Se", "Se", "Ti", "Ti", "Zn", "Se", "Se", "Ti", "Zn", "Zn", "Zn", "Zn", "Se", "Se", "Se", "Se", "Se", "Se", "Zn", "Zn", "Zn", "Zn", "Zn", "Zn", "Se", "Se", "Se", "Se", "Se", "Se", "Zn", "Zn", "Zn", "Zn", "Zn", "Zn", "Se", "Se", "Se", "Se", "Se", "Se", "Zn", "Zn", "Zn", "Zn", "Zn", "Zn", "Se", "Se", "Se", "Se", "Se", "Se", "Zn", "Zn", "Zn", "Zn", "Zn", "Zn", "Se", "Se", "Se", "Se", "Se", "Se", "Zn", "Zn", "Zn", "Zn", "Zn", "Zn", "Se", "Se", "Se", "Se", "Se", "Se", "Zn", "Zn", "Zn", "Zn", "Zn", "Zn", "Se", "Se", "Se", "Se", "Se", "Se", "Zn", "Zn", "Zn", "Zn", "Se", "Zn", "Zn", "Se", "Se", "Se", "Se", "Se", "Ti", "Ti", "Ti", "Ti", "Ti", "Se", "Ti", "Se", "Ti", "Ti", "Ti", "Ti", "Ti", "Ti", "Ti", "Ti", "Ti", "Ti", "Ti", "Ti", "Ti", "Ti", "Ti", "Ti", "Ti", "Ti", "Ti", "Ti", "Ti", "Ti", "Ti", "Ti", "Ti", "Ti", "Ti", "Ti", "Ti", "Ti", "Ti", "Ti", "Ti", "Ti", "Ti", "Ti", "Ti", "Ti", "Ti", "Ti", "Ti", "Ti", "Ti", "Ti", "Ti", "Ti", "Ti"], "cartesian_positions_angstrom": [[-6.74, 11.539, -14.755], [-4.76, 6.39, -14.755], [0.878, 5.203, -14.713], [-3.83, 11.039, -14.662], [-9.428, 12.081, -14.488], [-1.908, 5.79, -14.314], [-0.172, 0.649, -14.194], [0.069, 7.816, -13.999], [-2.887, 8.451, -14.014], [-1.15, 3.128, -13.851], [1.736, 2.734, -13.765], [-7.533, 14.246, -13.656], [-5.66, 8.93, -13.664], [-8.82, 9.563, -13.537], [-6.276, 6.682, -12.637], [-5.33, 11.22, -12.512], [-7.665, 11.883, -12.27], [-3.893, 6.289, -12.258], [0.121, 5.321, -12.13], [-1.552, 7.37, -12.103], [-2.364, 4.269, -11.982], [0.243, 2.158, -11.767], [-10.305, 12.089, -11.67], [2.75, 4.13, -11.397], [-3.967, 8.949, -11.49], [-7.973, 14.034, -11.057], [-8.318, 9.91, -10.97], [-5.932, 10.047, -10.218], [1.368, 6.073, -9.777], [-1.13, 5.989, -9.697], [-3.049, 10.083, -9.526], [-6.156, 14.004, -9.298], [2.102, 3.959, -8.715], [-10.076, 12.237, -8.618], [-6.03, 8.083, -8.544], [-1.954, 8.048, -8.5], [-6.037, 11.826, -8.395], [-2.012, 4.025, -8.441], [0.094, 3.951, -7.173], [3.979, 4.062, -7.149], [-3.95, 7.954, -7.094], [-8.171, 12.045, -7.076], [-4.0, 4.027, -7.005], [-7.984, 8.019, -6.994], [-8.037, 10.041, -5.673], [-8.01, 14.059, -5.71], [-4.016, 6.025, -5.64], [-4.004, 9.981, -5.682], [0.015, 2.008, -5.685], [0.013, 5.969, -5.7], [-2.004, 10.018, -4.25], [-6.011, 10.018, -4.25], [2.004, 6.011, -4.25], [-2.004, 6.011, -4.25], [-6.011, 14.025, -4.25], [2.004, 2.004, -4.25], [-6.011, 8.014, -2.834], [-6.011, 12.022, -2.834], [-2.004, 4.007, -2.834], [-2.004, 8.014, -2.834], [-10.018, 12.022, -2.834], [2.004, 4.007, -2.834], [0.0, 8.014, -1.417], [-4.007, 8.014, -1.417], [4.007, 4.007, -1.417], [0.0, 4.007, -1.417], [-4.007, 12.022, -1.417], [-8.014, 12.022, -1.417], [-4.007, 6.011, 0.0], [-4.007, 10.018, 0.0], [0.0, 2.004, 0.0], [0.0, 6.011, 0.0], [-8.014, 10.018, 0.0], [-8.014, 14.025, 0.0], [2.004, 6.011, 1.417], [-2.004, 6.011, 1.417], [-6.011, 14.025, 1.417], [2.004, 2.004, 1.417], [-2.004, 10.018, 1.417], [-6.011, 10.018, 1.417], [-2.004, 4.007, 2.834], [-2.004, 8.014, 2.834], [-10.018, 12.022, 2.834], [2.004, 4.007, 2.834], [-6.011, 8.014, 2.834], [-6.011, 12.022, 2.834], [4.007, 4.007, 4.25], [0.0, 4.007, 4.25], [-4.007, 12.022, 4.25], [-8.014, 12.022, 4.25], [0.0, 8.014, 4.25], [-4.007, 8.014, 4.25], [0.042, 2.008, 5.695], [0.106, 6.033, 5.68], [-8.101, 10.016, 5.626], [-8.06, 14.037, 5.666], [-4.006, 6.012, 5.704], [-4.057, 9.984, 5.656], [-1.906, 5.9, 7.031], [-6.123, 10.082, 7.021], [-6.089, 13.997, 7.09], [-2.065, 9.977, 7.058], [-10.004, 13.967, 7.146], [-1.891, 2.166, 7.175], [-5.932, 11.999, 8.404], [2.072, 4.052, 8.526], [-6.343, 7.998, 8.426], [-1.918, 7.947, 8.477], [-9.899, 11.956, 8.6], [-1.954, 4.136, 8.644], [-4.148, 7.858, 9.225], [-11.947, 12.136, 9.815], [0.086, 4.528, 9.847], [-7.638, 11.616, 10.043], [-4.34, 9.79, 10.8], [-1.621, 7.857, 10.914], [-6.898, 8.226, 10.892], [0.695, 6.624, 11.264], [0.141, 2.041, 11.446], [-8.463, 13.838, 11.568], [-4.289, 6.389, 11.429], [-5.263, 13.192, 11.524], [-5.959, 10.863, 12.397], [-8.771, 11.421, 12.54], [-2.709, 9.968, 12.641], [-11.888, 11.905, 12.832], [-4.052, 4.334, 12.951], [1.692, 4.303, 13.23], [-5.105, 8.295, 13.051], [-1.486, 5.157, 13.374], [-1.584, 2.574, 13.331], [1.875, 1.894, 13.478], [-2.76, 7.331, 13.468], [-6.85, 13.306, 13.532], [-7.739, 8.64, 13.497], [-4.47, 10.221, 14.929], [-10.124, 11.45, 15.067], [-7.249, 10.847, 15.013], [0.14, 4.28, 15.186], [-5.46, 5.632, 15.045], [3.045, 3.902, 15.376], [-2.819, 4.965, 15.476], [-6.474, 8.204, 15.965], [-3.559, 7.675, 16.034], [-5.26, 12.809, 15.945], [0.906, 1.845, 16.072], [-8.176, 13.383, 15.981], [-2.035, 2.425, 16.168], [-0.792, 6.982, 15.576], [-3.084, 9.927, 17.672], [-4.377, 5.242, 17.6], [-5.845, 10.487, 17.633], [-11.508, 11.6, 17.785], [-8.682, 11.056, 17.673], [1.574, 4.144, 17.76], [-1.203, 4.793, 17.657], [-7.85, 8.484, 18.572], [-5.044, 7.914, 18.523], [-6.685, 13.031, 18.522], [-0.483, 2.178, 18.512], [-9.56, 13.624, 18.501], [0.666, 6.806, 18.514], [-2.287, 7.288, 18.484], [-4.429, 10.152, 20.268], [-5.588, 5.611, 20.112], [-7.24, 10.727, 20.285], [3.02, 3.879, 20.26], [-10.035, 11.305, 20.237], [0.086, 4.433, 20.24], [-2.774, 5.064, 20.19], [-5.271, 12.656, 21.122], [-6.41, 8.191, 21.165], [-8.064, 13.415, 21.05], [-1.975, 2.523, 21.049], [0.979, 1.789, 21.016], [-0.784, 7.032, 21.07], [-3.556, 7.626, 21.154]]}, "structure_relaxed_in_r2scan": {"lattice_angstrom": [[4.007, 4.007, 0.0], [-12.022, 12.022, 0.0], [2.478, -6.328, 37.311]], "species": ["Ti", "Ti", "Ti", "Ti", "Ti", "Ti", "Ti", "Ti", "Ti", "Ti", "Ti", "Ti", "Ti", "Ti", "Se", "Se", "Ti", "Ti", "Ti", "Se", "Se", "Se", "Ti", "Ti", "Zn", "Se", "Se", "Ti", "Zn", "Zn", "Zn", "Zn", "Se", "Se", "Se", "Se", "Se", "Se", "Zn", "Zn", "Zn", "Zn", "Zn", "Zn", "Se", "Se", "Se", "Se", "Se", "Se", "Zn", "Zn", "Zn", "Zn", "Zn", "Zn", "Se", "Se", "Se", "Se", "Se", "Se", "Zn", "Zn", "Zn", "Zn", "Zn", "Zn", "Se", "Se", "Se", "Se", "Se", "Se", "Zn", "Zn", "Zn", "Zn", "Zn", "Zn", "Se", "Se", "Se", "Se", "Se", "Se", "Zn", "Zn", "Zn", "Zn", "Zn", "Zn", "Se", "Se", "Se", "Se", "Se", "Se", "Zn", "Zn", "Zn", "Zn", "Zn", "Zn", "Se", "Se", "Se", "Se", "Se", "Se", "Zn", "Zn", "Zn", "Zn", "Se", "Zn", "Zn", "Se", "Se", "Se", "Se", "Se", "Ti", "Ti", "Ti", "Ti", "Ti", "Se", "Ti", "Se", "Ti", "Ti", "Ti", "Ti", "Ti", "Ti", "Ti", "Ti", "Ti", "Ti", "Ti", "Ti", "Ti", "Ti", "Ti", "Ti", "Ti", "Ti", "Ti", "Ti", "Ti", "Ti", "Ti", "Ti", "Ti", "Ti", "Ti", "Ti", "Ti", "Ti", "Ti", "Ti", "Ti", "Ti", "Ti", "Ti", "Ti", "Ti", "Ti", "Ti", "Ti", "Ti", "Ti", "Ti", "Ti", "Ti", "Ti"], "cartesian_positions_angstrom": [[-6.729, 11.523, -14.746], [-4.607, 6.444, -14.712], [0.793, 5.333, -14.748], [-3.766, 11.223, -14.657], [-9.385, 12.163, -14.502], [-1.874, 5.846, -14.144], [-0.06, 0.728, -14.263], [0.103, 7.874, -13.986], [-2.864, 8.535, -14.002], [-1.262, 3.059, -13.76], [1.718, 2.889, -13.807], [-7.591, 14.312, -13.686], [-5.527, 9.025, -13.625], [-8.853, 9.676, -13.524], [-6.222, 6.76, -12.66], [-5.247, 11.313, -12.491], [-7.583, 11.96, -12.26], [-3.845, 6.441, -12.221], [0.175, 5.395, -12.128], [-1.512, 7.517, -11.998], [-2.334, 4.408, -11.898], [0.288, 2.226, -11.771], [-10.228, 12.144, -11.793], [2.717, 4.223, -11.523], [-3.929, 9.036, -11.47], [-8.053, 14.102, -11.065], [-8.38, 10.039, -10.963], [-5.963, 10.081, -10.288], [1.398, 5.994, -9.791], [-1.113, 5.924, -9.654], [-3.093, 10.052, -9.453], [-6.257, 14.033, -9.309], [2.078, 3.898, -8.657], [-10.081, 12.254, -8.59], [-6.052, 8.088, -8.573], [-1.971, 8.007, -8.464], [-6.014, 11.848, -8.417], [-2.004, 3.962, -8.416], [0.1, 3.934, -7.157], [3.964, 4.058, -7.147], [-3.996, 7.942, -7.109], [-8.164, 12.034, -7.094], [-3.996, 4.011, -7.002], [-7.974, 8.035, -7.008], [-8.031, 10.041, -5.661], [-8.008, 14.044, -5.696], [-4.02, 6.02, -5.635], [-4.007, 9.987, -5.681], [0.012, 1.995, -5.656], [0.007, 5.956, -5.676], [-2.004, 10.018, -4.25], [-6.011, 10.018, -4.25], [2.004, 6.011, -4.25], [-2.004, 6.011, -4.25], [-6.011, 14.025, -4.25], [2.004, 2.004, -4.25], [-6.011, 8.014, -2.834], [-6.011, 12.022, -2.834], [-2.004, 4.007, -2.834], [-2.004, 8.014, -2.834], [-10.018, 12.022, -2.834], [2.004, 4.007, -2.834], [0.0, 8.014, -1.417], [-4.007, 8.014, -1.417], [4.007, 4.007, -1.417], [0.0, 4.007, -1.417], [-4.007, 12.022, -1.417], [-8.014, 12.022, -1.417], [-4.007, 6.011, 0.0], [-4.007, 10.018, 0.0], [0.0, 2.004, 0.0], [0.0, 6.011, 0.0], [-8.014, 10.018, 0.0], [-8.014, 14.025, 0.0], [2.004, 6.011, 1.417], [-2.004, 6.011, 1.417], [-6.011, 14.025, 1.417], [2.004, 2.004, 1.417], [-2.004, 10.018, 1.417], [-6.011, 10.018, 1.417], [-2.004, 4.007, 2.834], [-2.004, 8.014, 2.834], [-10.018, 12.022, 2.834], [2.004, 4.007, 2.834], [-6.011, 8.014, 2.834], [-6.011, 12.022, 2.834], [4.007, 4.007, 4.25], [0.0, 4.007, 4.25], [-4.007, 12.022, 4.25], [-8.014, 12.022, 4.25], [0.0, 8.014, 4.25], [-4.007, 8.014, 4.25], [0.045, 2.009, 5.691], [0.107, 6.034, 5.676], [-8.101, 10.017, 5.619], [-8.06, 14.04, 5.658], [-4.009, 6.014, 5.693], [-4.055, 9.988, 5.644], [-1.918, 5.913, 7.023], [-6.117, 10.078, 7.019], [-6.093, 13.988, 7.091], [-2.067, 9.995, 7.057], [-9.998, 13.966, 7.15], [-1.886, 2.167, 7.175], [-5.945, 11.994, 8.402], [2.053, 4.056, 8.534], [-6.377, 8.006, 8.43], [-1.916, 7.961, 8.468], [-9.885, 11.949, 8.594], [-1.949, 4.143, 8.625], [-4.162, 7.92, 9.193], [-11.94, 12.211, 9.779], [0.069, 4.645, 9.828], [-7.634, 11.532, 10.033], [-4.337, 9.808, 10.808], [-1.622, 7.878, 10.912], [-6.877, 8.198, 10.916], [0.675, 6.666, 11.25], [0.086, 1.998, 11.496], [-8.544, 13.716, 11.597], [-4.262, 6.434, 11.399], [-5.313, 13.081, 11.548], [-6.068, 10.769, 12.424], [-8.745, 11.311, 12.515], [-2.683, 9.92, 12.651], [-11.913, 11.822, 12.76], [-4.077, 4.421, 12.95], [1.665, 4.209, 13.151], [-5.112, 8.296, 13.052], [-1.502, 5.115, 13.346], [-1.738, 2.523, 13.419], [1.844, 1.821, 13.575], [-2.77, 7.315, 13.479], [-6.885, 13.239, 13.569], [-7.767, 8.608, 13.509], [-4.461, 10.168, 14.974], [-10.087, 11.465, 15.034], [-7.259, 10.812, 15.046], [0.212, 4.331, 15.199], [-5.41, 5.605, 15.08], [3.112, 3.981, 15.281], [-2.757, 4.988, 15.51], [-6.487, 8.143, 15.96], [-3.5, 7.65, 16.078], [-5.288, 12.752, 15.931], [0.998, 1.816, 16.179], [-8.15, 13.384, 16.007], [-1.982, 2.411, 16.199], [-0.726, 6.99, 15.558], [-3.034, 9.909, 17.696], [-4.364, 5.121, 17.625], [-5.791, 10.473, 17.585], [-11.515, 11.594, 17.823], [-8.732, 11.038, 17.562], [1.669, 4.183, 17.747], [-1.066, 4.91, 17.664], [-7.832, 8.505, 18.554], [-5.029, 7.878, 18.464], [-6.724, 12.95, 18.524], [-0.379, 2.229, 18.55], [-9.532, 13.6, 18.534], [0.854, 6.806, 18.58], [-2.334, 7.252, 18.518], [-4.434, 10.157, 20.196], [-5.54, 5.664, 20.107], [-7.199, 10.76, 20.337], [2.926, 3.865, 20.178], [-9.908, 11.318, 20.1], [0.099, 4.366, 20.255], [-2.729, 5.063, 20.196], [-5.279, 12.69, 21.089], [-6.448, 8.159, 21.105], [-7.941, 13.567, 21.096], [-1.979, 2.506, 21.1], [0.948, 1.618, 21.063], [-0.774, 7.049, 20.893], [-3.522, 7.63, 21.139]]}}], "notes_on_the_results": {"notes": ["in cells 1, 2, 3 and 4 the two interfaces together are rich in the semiconductor's anions, as the search could choose among a face's endings and add atoms; a real contact with fewer to draw on could have another barrier", "in all of its cells the two crystals have mixed, so the interface isn't abrupt: the barrier there is that of the mixed layer found, and not of the contact's own crystal and face, and the interface energy includes the heat of that reaction, as far as this thin cell and short search let it go", "the search could add or remove atoms at the chemical potentials given, as if from a reservoir, and the interface energy includes what that gained; had the two crystals been their only source, with pure elements left over, the same cells would give 0.34 J/m², or less if those elements reacted in turn", "the calculated gap is 0.2 to 0.4 eV narrower than the measured one"]}, "run_times": ["structure search with the learned potential PET-MAD, 8 runs (90 to 223 atoms): 606 to 2,017 s each on 16 vCPUs (AMD EPYC).", "r²SCAN relaxation in our DFT code, 4 runs (90 to 177 atoms): 205 to 728 s each on 16 vCPUs (AMD EPYC).", "r²SCAN single point in our DFT code (90 atoms): 787 s on 16 vCPUs (AMD EPYC).", "r²SCAN single point in our DFT code, 2 runs (147 to 177 atoms): 147 to 204 s each on 60 vCPUs (Intel Xeon).", "r²SCAN single point in our DFT code (138 atoms): 324 s on 16 vCPUs (AMD EPYC)."]}